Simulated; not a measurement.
{"formula": "RbNaI2", "space_group": "R-3m", "property": "relaxed structure and formation energy", "method": {"name": "r²SCAN+rVV10", "program": "our DFT code"}, "notes": ["A learned potential took the relaxation's first steps, and DFT finished it. No distortion of lower symmetry was looked for, except any that an order of spins or orbitals brings, so the crystal may be unstable against one.", "The values with spin–orbit coupling rest on a further run, with no atom moved. All the others leave it out. In our tests on six compounds, our DFT code and VASP differed by 0.01 eV per atom on average in the coupling's effect on the formation energy.", "The hull is built from a list of measured and predicted phases of these elements, in the same method. Most of those were relaxed by a learned potential and then loosely by DFT, which in a few left the potential's cell as it was.", "The formation energy is relative to bcc Rb, bcc Na and solid I₂.", "Our list of phases has no other structure of this formula, so none was compared.", "The gap of a halide in r²SCAN+rVV10 is typically 25 to 35% too narrow, by our tests.", "With spin–orbit coupling a gap in r²SCAN+rVV10 is usually too narrow, so it needn't be nearer the real one than the gap without."], "structure": {"cell": {"a": 4.786, "c": 24.253}, "sites": [["Rb", "3a", 0, 0, 0], ["Na", "3b", 0, 0, 0.5], ["I", "6c", 0, 0, 0.2382]], "relaxed_in": "r²SCAN+rVV10", "before_relaxation": {"source": "a calculated one from the Alexandria database", "space_group": "R-3m", "cell": {"a": 4.898, "c": 24.707}, "sites": [["Rb", "3a", 0, 0, 0], ["Na", "3b", 0, 0, 0.5], ["I", "6c", 0, 0, 0.2384]]}}, "values": {"formation_energy_eV_per_atom": -1.573, "energy_above_hull_meV_per_atom": 18, "cohesive_energy_eV_per_atom": 2.79, "band_gap_eV": 4.3, "gap_is_direct": true, "least_direct_gap_eV": 4.3, "density_g_per_cm3": 3.75, "volume_Å3_per_atom": 40.09, "magnetic_order": "none", "formation_energy_with_spin_orbit_eV_per_atom": -1.559, "band_gap_with_spin_orbit_eV": 3.98, "least_direct_gap_with_spin_orbit_eV": 3.98, "dimensions_of_bonding": 3, "is_polar": false, "nearest_neighbours_Å": {"Na–I": 3.26, "Rb–I": 3.6}, "neighbours": {"Rb": "6 I at 3.60 Å [RbI₆ octahedron, angles 83 to 97°]", "Na": "6 I at 3.26 Å [NaI₆ octahedron, angles 86 to 94°]", "I": "3 Na at 3.26 Å and 3 Rb at 3.60 Å"}, "lowest_mixture_of_other_formulas": [{"formula": "NaI", "space_group": "Fm-3m", "share_of_atoms": 0.5, "formation_energy_eV_per_atom": -1.472, "structure_is_from": "the Materials Project"}, {"formula": "RbI", "space_group": "Fm-3m", "share_of_atoms": 0.5, "formation_energy_eV_per_atom": -1.71, "structure_is_from": "the Materials Project"}], "energy_above_that_mixture_meV_per_atom": 18}, "notes_on_the_results": {"notes": ["Through its 6 I, Na shares edges with 6 Na. That count leaves out Rb.", "The relaxed crystal is itself among the listed phases, one from Alexandria.", "No moments survive from a start with parallel spins.", "The band gap is direct, at Γ."], "on_the_method": {"known_error": "On compounds with a large volume per atom in our tests, it missed measured formation enthalpies by 0.06 eV per atom and volumes by 1.7% on average. Its competing phases and elements may have used any of our builds. Put on one zero, their energies agreed within 0.13 meV per atom in nine of ten, but about one magnetic run in fifty ended in another state."}}, "run_times": {"relaxation_and_ground_state": ["The learned potential PET-MAD, first guess at the structure, which DFT may not use (4 atoms): 14 s on 4 vCPUs (Intel Xeon).", "Our DFT code, r²SCAN+rVV10 single point, 2 runs (4 atoms): 5 s (32 k-points) and 10 s (64 k-points, spin-polarised) on 4 vCPUs (Intel Xeon).", "Our DFT code, r²SCAN+rVV10 relaxation, 2 runs (4 atoms): 7 s (256 k-points, 2 steps) and 19 s (64 k-points, 5 steps) on 4 vCPUs (Intel Xeon).", "Our DFT code, r²SCAN+rVV10 single point with band energies, 2 runs (4 atoms, 64 k-points): 5 s (bands at 48 k-points) and 5 s (bands at 3 k-points) on 4 vCPUs (Intel Xeon).", "Our DFT code, r²SCAN+rVV10+SOC single point with band energies (4 atoms, 32 k-points, bands at 6 k-points): 16 s on 4 vCPUs (Intel Xeon).", "Our DFT code, r²SCAN+rVV10+SOC single point with band energies (4 atoms, 32 k-points, with a search for the band edges over many further k-points): 6 s on 16 vCPUs (Intel Xeon).", "Together these used 7.0 vCPU-minutes."]}}